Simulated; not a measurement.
{"formula": "Sr2Ni3RhGe4", "space_group": "P-4m2", "property": "magnetic ground state among collinear orders", "method": {"name": "r²SCAN", "program": "dft", "known_error": "On metals of V to Ni other than oxides and halides in our tests, it told rightly whether a magnet has a net moment or is an antiferromagnet in 82 of 96, made strong magnets' net moments 14% too large on average, and gave moments to 13 of 22 that have no magnetic order. Its competing phases and elements may have used any of our builds. Put on one zero, their energies agreed within 0.13 meV per atom in nine of ten, but about one magnetic run in fifty ended in another state."}, "notes": ["The moments are spins alone, and a site's is that within a sphere whose radius is about 0.4 of its atom's shortest bond.", "A label such as Ni1 counts that element's sites, in the structure's order.", "The polarisation is averaged over about 0.1 eV.", "Moments that are too large can reverse the polarisation's sign, as they do in iron.", "In our tests r²SCAN made most magnetic metals' net moments too large, a few by over half. A weak moment can be several times too large, and even a large one may not be real."], "caution": "Some of these results are doubtful; see the notes after them.", "values": {"magnetic_order": "ferromagnetic", "kind_of_order_is_decided_in_this_method": false, "net_moment_μB_per_formula_unit": 0.42, "magnetisation_T": 0.028, "site_moments_μB": {"Ni1": 0.29, "Rh": 0.13}, "spin_polarisation_at_fermi_level_percent": 9, "list_of_orders": [{"order": "parallel spins", "energy_meV_per_magnetic_atom": 0}, {"order": "spins opposed in none of the Ni1–Ni1 pairs at 4.18 Å and all at 10.04 Å", "energy_meV_per_magnetic_atom": 0.4}, {"order": "spins opposed in all of the Ni1–Ni1 pairs at 4.18 Å and none at 10.04 Å", "energy_meV_per_magnetic_atom": 3.4}, {"order": "spins opposed in all of the Ni1–Ni1 pairs at 4.18 Å and all at 10.04 Å", "energy_meV_per_magnetic_atom": 3.9}]}, "structure": {"cell": {"a": 4.169, "c": 10.093}, "sites": [["Sr", "2g", 0, 0.5, 0.2552], ["Ni", "1a", 0, 0, 0], ["Ni", "2g", 0, 0.5, 0.6217], ["Rh", "1b", 0.5, 0.5, 0], ["Ge", "1c", 0.5, 0.5, 0.5], ["Ge", "1d", 0, 0, 0.5], ["Ge", "2g", 0, 0.5, 0.8711]], "relaxed_in": "r²SCAN", "starting_structure": "a calculated one from the Alexandria database"}, "ground_state": {"method": "r²SCAN", "program": "dft", "energy_above_hull_meV_per_atom": 51}, "notes_on_the_results": {"notes": ["By their coarse meshes of k-points, the list's energies can be several meV off.", "The magnetic order is undecided, since the lowest states are too close to rank with confidence. One of them has opposed spins and no net moment, and the values are for another. DFT often gives a metal weak moments that the real one lacks, so this one's may not be real.", "This is the lowest state found from seven collinear starts. The list's distances and energies, per magnetic atom, are from rougher runs with fewer k-points, on the structure relaxed from parallel spins. With the two compared states relaxed and with the full k-points, the best other state lies within 0.1 meV per magnetic atom of it. The list leaves out the state without moments, which lies at +9.2. The atoms that count as magnetic here are 1/3 of the Ni."]}}